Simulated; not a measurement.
{"formula": "ZnInGaTe4", "space_group": "I-4", "property": "band gap under pressure", "method": {"name": "r²SCAN+rVV10, from cells of slightly less and more volume with the shape and atoms relaxed, at 0 K", "program": "dft", "known_error": "In our tests of r²SCAN on nine mostly stiff crystals without moments, the gap's dE/d ln V was on average 1.0 eV from the measured one and its dE/dP 7 meV per GPa, though a soft crystal's error per GPa can be many times that."}, "notes": ["The slopes leave out spin–orbit coupling, which can change them.", "The remaining notes are on the crystal's structure and ground state.", "The gap in r²SCAN+rVV10 is typically 20 to 30% too narrow, by our tests.", "With spin–orbit coupling a gap in r²SCAN+rVV10 is usually too narrow, so it needn't be nearer the real one than the gap without."], "caution": "Some of these results are doubtful; see the notes after them.", "values": {"gap_slope_with_pressure_meV_per_GPa": null, "gap_slope_with_log_volume_eV": null, "least_direct_gap_slope_with_log_volume_eV": null, "hydrostatic_bulk_modulus_GPa": 35.0}, "structure": {"cell": {"a": 6.017, "c": 12.229}, "sites": [["Zn", "2a", 0, 0, 0], ["In", "2c", 0, 0.5, 0.25], ["Ga", "2b", 0, 0, 0.5], ["Te", "8g", 0.2199, 0.2763, 0.6276]], "relaxed_in": "r²SCAN+rVV10", "starting_structure": "a calculated one, made by putting other elements into a structure from the Materials Project or the Crystallography Open Database and relaxing it with the learned potential PET-OMat"}, "ground_state": {"method": "r²SCAN+rVV10", "program": "dft", "energy_above_hull_meV_per_atom": 3, "band_gap_eV": 1.44, "band_gap_with_spin_orbit_eV": 1.17, "magnetic_order": "none"}, "notes_on_the_results": {"notes": ["With 2% less and more volume (steps of 0.02 in ln V), and the shape and atoms relaxed, the pressure changes by +0.74 and −0.66 GPa, which is a bulk modulus of 35.0 GPa. Each 1% of volume changes a by 0.30% and c by 0.41%.", "The r²SCAN+rVV10 gap changes by −52 meV when squeezed and by −34 meV when stretched. Those make no single slope. The squeezed side alone gives a dE/d ln V of 2.58 eV and the stretched side −1.70, and neither counts as a result.", "The least direct gap changes by +24 meV when squeezed and by −41 meV when stretched. Those make no single slope. The squeezed side alone gives a dE/d ln V of −1.18 eV and the stretched side −2.03, and neither counts as a result."]}, "run_times": {"this_property": ["r²SCAN+rVV10 relaxation in a fixed cell, 7 runs (7 atoms, 200 k-points): from 7 s (1 step) to 15 s (4 steps) on 16 vCPUs (AMD EPYC), summing to 84 s.", "r²SCAN+rVV10 single point with band energies, 3 runs (7 atoms, 4×4×4 k-mesh): from 17 s (bands at 44 k-points) to 19 s (bands at 37 k-points) on 4 vCPUs (AMD EPYC), summing to 53 s.", "Together these used 26 vCPU-minutes."]}}